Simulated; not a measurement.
{"formula": "C5H9NO2PbS", "space_group": "P2_1", "property": "spin–orbit splittings at the band edges", "method": {"name": "r²SCAN with spin–orbit coupling", "program": "dft", "known_error": "In our tests on 11 semiconductors with no atom heavier than tellurium, r²SCAN's split-off energies were typically 5% under the measured ones (in Carrier and Wei, arXiv:cond-mat/0403409), while its gaps are usually too narrow, and its spin splittings have had only one test against measurement (Sakano et al., arXiv:1205.3005)."}, "notes": ["The bands, and so the gap, were made self-consistent with spin–orbit coupling, with no atom moved.", "Coordinates of k are in the reciprocal axes of the conventional cell.", "The remaining notes are on the crystal's structure and ground state.", "The gap in r²SCAN+rVV10 is typically 20 to 30% too narrow, by our tests.", "With spin–orbit coupling a gap in r²SCAN+rVV10 is usually too narrow, so it needn't be nearer the real one than the gap without."], "structure": {"cell": {"a": 6.211, "b": 6.139, "c": 10.131, "beta": 108.01}, "sites": [["N", "2a", 0.046, 0.0026, 0.3268], ["H", "2a", 0.0476, 0.6464, 0.8743], ["H", "2a", 0.0471, 0.8471, 0.2899], ["H", "2a", 0.1099, 0.5268, 0.6606], ["H", "2a", 0.2004, 0.9136, 0.0378], ["H", "2a", 0.2258, 0.3012, 0.0078], ["H", "2a", 0.29, 0.7871, 0.2032], ["H", "2a", 0.3455, 0.4803, 0.1486], ["H", "2a", 0.4929, 0.8949, 0.1314], ["H", "2a", 0.4802, 0.7919, 0.9027], ["Pb", "2a", 0.2942, 0.1108, 0.5583], ["C", "2a", 0.0375, 0.3929, 0.2815], ["C", "2a", 0.078, 0.1666, 0.2287], ["C", "2a", 0.3128, 0.1418, 0.2067], ["C", "2a", 0.3245, 0.9198, 0.1414], ["C", "2a", 0.3531, 0.3163, 0.11], ["O", "2a", 0.0199, 0.0462, 0.8015], ["O", "2a", 0.0624, 0.4081, 0.4116], ["S", "2a", 0.4578, 0.6497, 0.6245]], "relaxed_in": "r²SCAN+rVV10", "starting_structure": "a measured one from the Crystallography Open Database"}, "values": {"r²SCAN_gap_without_the_coupling_eV": 3.47, "r²SCAN_gap_with_the_coupling_eV": 3.1, "valence_top_at": "near k = (0.18, 0.44, 0.18)", "conduction_bottom_at": "near k = (0.5, 0.29, −0.4)", "valence_spin_splitting_meV": 9, "conduction_spin_splitting_meV": 120}, "ground_state": {"method": "r²SCAN+rVV10", "program": "dft", "energy_above_hull_meV_per_atom": 123, "magnetic_order": "none"}, "notes_on_the_results": {"notes": ["Without the coupling, neither edge is a threefold level that lies clear of the other bands, so no split-off energy is given.", "Spins at the valence edge: the band's two branches lie 9.4 meV apart. The edge is a valley away from the k-points at which time reversal makes them meet, so it has no linear coefficient. Of such points the band comes nearest to the edge at the zone-boundary point k = (0, 0.5, 0.5), 11 meV lower, near which its branches part by 2αk, with α of 0.30 eV Å along [0 1 0] and next to nothing across it.", "Spins at the conduction edge: the band's two branches lie 125 meV apart, with their spins roughly along [0 1 0]. The edge is a valley away from the k-points at which time reversal makes them meet, so it has no linear coefficient. Of such points the band comes nearest to the edge at the zone-boundary point k = (0.5, 0, 0), 77 meV higher, near which its branches part by 2αk, with α of 0.36 eV Å along [0 1 0], 0.28 along [1 0 0], and next to nothing at right angles to both."]}, "run_times": {"this_property": ["r²SCAN single point (38 atoms, 24 k-points): 20 s on 4 vCPUs (AMD EPYC).", "r²SCAN single point (38 atoms, 96 k-points): 16 s on 16 vCPUs (AMD EPYC).", "r²SCAN single point with band energies, 6 runs (38 atoms, 24 k-points): from 12 s (bands at 20 k-points) to 20 s (bands at 78 k-points) on 16 vCPUs (AMD EPYC), summing to 95 s.", "r²SCAN+SOC single point with band energies (38 atoms, 24 k-points, with a search for the band edges over many further k-points): 99 s on 16 vCPUs (AMD EPYC).", "Together these used 57 vCPU-minutes."]}}